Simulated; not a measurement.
{"formula": "LiCu2Sn", "space_group": "P6_3/mmc", "property": "optical response and colour of a metal", "method": {"name": "r²SCAN", "program": "dft", "known_error": "In our tests on 21 metals, its reflectance near 633 nm missed the measured one by 4 percentage points in the median, but by 19 to 28 in copper, TiN and AuAl₂, and in an earlier test by 38 in VN."}, "notes": ["The spectrum is that of independent particles, without local fields or spin–orbit coupling. The free electrons' damping isn't calculated, but taken as 0.1 eV. The transitions between bands are smeared by 0.1 eV, and their lifetimes, which would smooth peaks and dips, are left out.", "A reflectance is a flat surface's at normal incidence, and the colour is that of its mirror reflection in daylight. They and ε are means over polarisations. The film is free-standing and has that mean ε, and the sunlight is AM1.5G. The sphere is far smaller than the wavelength, and a value for a range is a mean over photon energy. The dip is the lowest clear local minimum from 390 to 750 nm, and its place is only rough.", "r²SCAN puts the filled d bands of Cu too high, so any transitions from them begin too low, in a true metal by some tenths of an eV.", "The lowest plasmon is taken as the first energy at which ε₁ rises through zero with an ε₂ under 2, or under 5 if that zero is sharp. The strongest peak of energy loss can lie far higher. Over 8 eV ε₁ often grazes zero, so the plasmon can be many eV wide, and another zero could have counted. Its energy hasn't been tested against measurement."], "caution": "The crystal's structure or ground state is in some doubt; see the notes after the results.", "structure": {"cell": {"a": 4.277, "c": 7.567}, "sites": [["Li", "2a", 0, 0, 0], ["Cu", "4f", "1/3", "2/3", 0.5896], ["Sn", "2c", "1/3", "2/3", 0.25]], "relaxed_in": "r²SCAN", "starting_structure": "a calculated one from the Materials Project"}, "values": {"unscreened_plasma_energy_of_free_electrons_eV": 6.15, "least_unscreened_plasma_energy_over_polarisations_eV": 6.0, "polarisation_of_plasmon_and_onset": "none, as they are those of the mean ε", "lowest_plasmon_eV": 13.86, "interband_onset_eV": null, "reflectance_percent": {"450 nm": 44, "550 nm": 34, "633 nm": 40, "650 nm": 42}, "permittivity_at_633_nm": {"ε1": 1.6, "ε2": 5.8}, "dip_in_reflectance": {"wavelength_nm": 580, "reflectance_percent": 33}, "interband_ε2": {"0.5 eV": 11, "0.75 eV": 13, "1 eV": 7.0, "1.25 eV": 5.9, "1.5 eV": 11, "2 eV": 5.1, "3 eV": 21, "5 eV": 6.2}, "colour_CIELAB": {"L*": 66, "a*": 6, "b*": -10, "C*": 12}, "sunlight_absorbed_by_an_opaque_piece_percent": 44, "daylight_through_a_10_nm_film_percent": 42, "width_of_hyperbolic_range_eV": 0.0, "absorption_of_a_small_sphere_in_water_um2_per_um3": {"400 to 700 nm": 14, "700 to 1350 nm": 11}, "mean_interband_ε2_from_800_to_2500_nm": 9.5}, "ground_state": {"method": "r²SCAN", "program": "dft", "energy_above_hull_meV_per_atom": 15, "magnetic_order": "none"}, "notes_on_the_results": {"notes": ["The free electrons' plasma energy is 6.15 eV (6.0 across c and 6.4 along c). The mean ε₁ first rises through zero at 1.91 eV, but with an ε₂ of 6.6 that is too damped to count as a plasmon. The lowest zero that is sharp, or has little loss, is the plasmon at 13.86 eV.", "Up to 8 eV, the mean ε₂ of the transitions between bands has local peaks of 17 at 0.6 eV, 11 at 1.6 eV and 23 at 2.9 eV. It is already over 1 at 0.3 eV, the lowest energy that is looked at, so no onset is given. A clear window, in which it stays under 1 just above the plasmon, is looked for only where the plasmon lies under 5 eV.", "At 633 nm, by axis, ε is −2.4 + 6.4i across c and 9.7 + 4.6i along c. Depending on the polarisation, it reflects 45% across c and 30% along c, a contrast of 16 points by the unrounded values.", "Between 0.5 and 5 eV, a small sphere of it in water absorbs with its most prominent peak at 1.98 eV, where its cross-section for each volume is 23 μm² per μm³ and ε is −1.9 + 6.2i for the polarisation that absorbs most. By 5 eV that cross-section has risen further, to 87. The sphere's plasmon needs ε₁ near −3.5 and a small ε₂.", "From 2.88 eV to 3.60 eV, ε₁ is negative for one polarisation and positive for another, and that is the widest of several such stretches. But to count as hyperbolic it has to be larger in size than ε₂ in both, and no such range is 0.05 eV wide. Within that stretch it comes nearest at 3.04 eV, where ε is 7.2 + 13i across c and −18 + 33i along c.", "The remaining notes are on the crystal's structure and ground state.", "Learned potentials relaxed some other structures of this formula and put them higher, and DFT didn't calculate them, so one may still be lower."]}, "run_times": {"this_property": ["r²SCAN single point with independent-particle optics (8 atoms, 600 k-points, 37 empty bands): 29 min on 4 vCPUs (AMD EPYC)."]}}